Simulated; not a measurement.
{"formula": "MgCd2ZnO4", "space_group": "Imma", "property": "orbital make-up of the electronic states", "method": {"name": "r²SCAN, with Löwdin's projections of the states", "program": "our DFT code", "known_error": "In our tests on 61 crystals, our DFT code and VASP agreed within 0.05 eV on a centre and 1 point on a share nine times in ten, but another choice of orbitals often changes a share by 10 to 60% of itself, and typically moves a centre by 0.1 eV, or by 0.3 for an early metal's d and 0.7 for a metal's p."}, "notes": ["Our DFT code projects the states on free atoms' orbitals, made orthogonal by Löwdin's method, and our own script averages over energy, so counts and shares are approximate.", "A shell's centre is the mean energy of the middle 80% of its filled states, over all its element's atoms, and its marks are the means around their 10% and 90% points. Its count includes its share of the bonds, so a formally empty shell has one too.", "What a shell has below the lowest energy that is counted, as in the 2s bands of N, O and F, is left out, so its count can be short.", "In our tests against measurement (in arXiv:1505.05245 and arXiv:2007.11150), r²SCAN put the d states of Zn and Cd 1.6 to 3.2 eV too high.", "Energies are from the valence-band top, and states are counted down to −12 eV, or −17 for Cd 4d and Zn 3d. A shell may have gaps between its marks, so its centre is a mean and needn't be a level. Weight in a distant band can pull a mark far out, and the centre too.", "The shares of the highest filled and the lowest empty state are means over any states that are degenerate with them. Those within 0.3 eV can differ, since a flatter band nearby can outweigh that state.", "The remaining notes are on the crystal's structure and ground state.", "The gap of an oxide of Zn, Cd, In or tetravalent Sn in r²SCAN is often half the real one."], "caution": "Some of these results are doubtful; see the notes after them.", "structure": {"cell": {"a": 6.327, "b": 6.345, "c": 8.975}, "sites": [["Mg", "4c", 0.25, 0.25, 0.25], ["Cd", "4a", 0, 0, 0], ["Cd", "4d", 0.25, 0.25, 0.75], ["Zn", "4b", 0, 0, 0.5], ["O", "8h", 0, 0.0206, 0.2577], ["O", "8i", 0.2314, 0.25, 0.4894]], "relaxed_in": "r²SCAN", "starting_structure": "a calculated one from the Alexandria database"}, "values": {"filled_shells": {"Cd 4d": {"electrons_per_atom": 9.9, "centre_eV": -7.15, "lower_mark_eV": -7.7, "upper_mark_eV": -5.3}, "Zn 3d": {"electrons_per_atom": 9.9, "centre_eV": -4.81, "lower_mark_eV": -5.4, "upper_mark_eV": -3.0}, "O 2p": {"electrons_per_atom": 5.4, "centre_eV": -2.52, "lower_mark_eV": -5.8, "upper_mark_eV": -0.7}}, "shares_within_0.3_eV_of_the_valence_band_top_percent": {"O 2p": 82, "Zn 3d": 10, "Cd 4d": 7, "the rest": 2}, "shares_within_0.3_eV_of_the_conduction_band_bottom_percent": {"O 2p": 12, "the rest": 88}, "shares_of_the_highest_filled_state_percent": {"O 2p": 82, "Zn 3d": 10, "Cd 4d": 7, "the rest": 1}, "shares_of_the_lowest_empty_state_percent": {"O 2p": 6, "the rest": 94}}, "ground_state": {"method": "r²SCAN", "program": "our DFT code", "energy_above_hull_meV_per_atom": 77, "magnetic_order": "none"}, "notes_on_the_results": {"notes": ["The rest of the states lies in shells that aren't named, such as most elements' outer s, or in no orbital, as between the atoms. At the conduction-band bottom it is so large that the named shells are a poor description. Most metals' empty p shells aren't projected on, so their neighbours' counts and shares take in part of that weight."]}, "run_times": {"this_property": ["Our DFT code, r²SCAN single point with density of states (16 atoms, 7×7×7 k-mesh, 13×13×13 k-mesh for the density of states): 31 s on 16 vCPUs (AMD EPYC)."]}}